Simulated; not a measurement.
{"formula": "MgZn2O3", "space_group": "Imm2", "property": "surface energy and band edges", "of": {"face": "(0 1 0)", "termination": "ZnO, with MgO at 1.60 Å beneath it as cut"}, "method": {"name": "r²SCAN on a slab, with HSE06 for the band edges that are marked so", "program": "dft", "known_error": "In our tests on ten faces, ionisation energies were on average 0.4 eV off in HSE06 and 0.8 in r²SCAN, and up to 1.1 and 1.7 too low (MgO), and seven faces' affinities 0.3 and 0.4 eV off on average, and up to 0.9 and 1.2; the surface energy is untested."}, "notes": ["The band edges are the crystal's own, and leave out the face's states in the gap.", "The cut breaks 13.6 Zn–O (1.97 Å) bonds per nm², for the two new faces together.", "The slab is bare and stoichiometric. A learned potential (PET-OMat) chose its cut and starting positions, from which r²SCAN relaxed it, with its middle held. A reconstruction may have been missed.", "The remaining notes are on the crystal's structure and ground state.", "The gap of an oxide of Zn, Cd, In or tetravalent Sn in r²SCAN is often half the real one."], "values": {"surface_energy_J_per_m2": 1.17, "ionisation_energy_eV": 6.38, "electron_affinity_eV": 4.39, "ionisation_energy_hse06_eV": 7.18, "electron_affinity_hse06_eV": 3.97, "gap_at_face_eV": 1.87, "filled_surface_states_above_valence_top_eV": 0.12, "tensile_surface_stress_averaged_over_directions_N_per_m": -1.2, "outer_atoms_move_out_from_slab_middle_A": {"O": -0.04, "Zn": -0.22}}, "structure": {"cell": {"a": 3.231, "b": 9.662, "c": 4.536}, "sites": [["Mg", "2a", 0, 0, 0], ["Zn", "4d", 0, 0.3333, 0.9961], ["O", "2b", 0, 0.5, 0.7443], ["O", "4d", 0, 0.1656, 0.7481]], "relaxed_in": "r²SCAN", "starting_structure": "a calculated one from the Alexandria database", "slab": {"atoms": 30, "thickness_A": 24.2, "surface_cell": {"a": 3.23, "b": 4.54, "gamma": 90.0}}}, "ground_state": {"method": "r²SCAN", "program": "dft", "energy_above_hull_meV_per_atom": 47, "magnetic_order": "none"}, "run_times": {"this_property": ["The learned potential PET-OMat, first guess at the structure, which DFT may not use (6 atoms): 10 s on 4 vCPUs (AMD EPYC).", "The learned potential PET-OMat, screening and relaxations of candidate slabs, 3 runs (at most 128 atoms): from 32 s (1 face) to 6.1 min (14 faces) on 16 vCPUs, summing to 7.4 min.", "r²SCAN relaxation in a fixed cell (18 atoms, 20 k-points, cell with vacuum, 3 steps): 38 s on 4 vCPUs (AMD EPYC).", "r²SCAN relaxation in a fixed cell, 5 runs (cell with vacuum): from 14 s (30 atoms, 20 k-points, 3 steps) to 45 s (66 atoms, 9 k-points, 5 steps) on 16 vCPUs (AMD EPYC), summing to 2.5 min.", "r²SCAN single point, 8 runs: from 9 s (6 atoms, 175 k-points) to 98 s (30 atoms, 35 k-points, cell with vacuum) on 4 vCPUs (AMD EPYC), summing to 4.7 min.", "r²SCAN single point, 5 runs (cell with vacuum): from 14 s (42 atoms, 6 k-points) to 37 s (66 atoms, 12 k-points) on 16 vCPUs (AMD EPYC), summing to 2.3 min.", "r²SCAN single point with band energies, 3 runs (cell with vacuum): from 34 s (30 atoms, 35 k-points, bands at 37 k-points) to 96 s (66 atoms, 12 k-points, bands at 29 k-points) on 16 vCPUs (AMD EPYC), summing to 3.2 min.", "r²SCAN single point with band energies (6 atoms, 135 k-points, bands at 1 k-point): 10 s on 4 vCPUs (AMD EPYC).", "HSE06 single point with band energies (6 atoms, 135 k-points, bands at 1 k-point): 15 s on 16 vCPUs (AMD EPYC).", "HSE06 single point, 3 runs (cell with vacuum): from 54 s (18 atoms, 12 k-points) to 6.2 min (42 atoms, 6 k-points) on 16 vCPUs, summing to 11 min.", "Together these used 7.6 vCPU-hours.", "These runs were for 3 cuts of its faces together."]}}